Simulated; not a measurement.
{"formula": "BiCu7O12", "space_group": "Im-3", "property": "magnetic ordering temperature, exchange couplings and magnons", "method": {"name": "r²SCAN linear response, with a classical Monte Carlo", "program": "The DFT code and UppASD 6.0.2", "known_error": "On insulators it came within a fifth of the measured ordering temperature for 10 of 16 in our first test, but within a quarter for only 3 of 11 in a second, where it gave 0.5 to 5 times the measured one."}, "notes": ["The spins are turned slightly, with all the electrons free to relax, and the energy is mapped on E = −Σ J e·e over pairs of unit vectors, so a positive J favours parallel spins.", "The magnons are from linear spin-wave theory without anisotropy.", "The response is on a k-mesh of 125 points, with 412 empty bands and a smearing of 0.05 eV.", "The Curie–Weiss temperature is much rougher than an ordering temperature, and can have the wrong sign where couplings compete.", "A coupling's neighbours are the number of such pairs that an atom of its first site has, on average.", "With the same couplings, quantum spins S would have mean-field and Curie–Weiss temperatures (S + 1)/S times as large as these classical ones.", "On Cu, r²SCAN's magnons are probably too high, as Sr₂CuO₂Cl₂'s are by over half.", "An element's sites are numbered as they come in the structure.", "The values leave out spin–orbit coupling.", "The remaining notes are on the crystal's structure and ground state.", "r²SCAN binds monovalent Cu in oxides too weakly against divalent Cu and the metal, by about 0.1 eV for each Cu atom in our test against measurement. So it makes Cu₂O unstable against CuO and Cu, though the real one is stable.", "r²SCAN can choose the wrong magnetic order, or give one to a crystal that really has none."], "caution": "The crystal's structure or ground state is in some doubt; see the notes after the results.", "values": {"neel_temperature_K": 495, "mean_field_temperature_K": 678, "curie_weiss_temperature_K": -682, "model_keeps_the_order": true, "magnon_bandwidth_meV": 347, "fastest_magnon_speed_km_per_s": 110, "mean_spins_with_what_they_induce_μB": {"Cu2": 1.15}, "chief_couplings": [{"pair": "Cu2–Cu2", "distance_Å": 3.64, "neighbours": 6, "spins": "opposed", "J_meV": -29.4}, {"pair": "Cu2–Cu2", "distance_Å": 5.14, "neighbours": 12, "spins": "parallel", "J_meV": -1.9}, {"pair": "Cu2–Cu2", "distance_Å": 7.27, "neighbours": 6, "spins": "parallel", "J_meV": 4.0}]}, "structure": {"cell": {"a": 7.272}, "sites": [["Bi", "2a", 0, 0, 0], ["Cu", "6b", 0, 0.5, 0.5], ["Cu", "8c", 0.25, 0.25, 0.25], ["O", "24g", 0, 0.1716, 0.3122]], "relaxed_in": "r²SCAN", "starting_structure": "a calculated one from the Alexandria database"}, "ground_state": {"method": "r²SCAN", "program": "dft", "energy_above_hull_meV_per_atom": 29, "magnetic_order": "antiferromagnetic"}, "notes_on_the_results": {"notes": ["In this calculation it is an insulator.", "All of one atom's couplings add up to: Cu2 +175 meV. In such a sum each counts as positive where it favours this order. The model fades them out between 7 and 14 Å, and each sum is of the faded ones, though the chief couplings are given whole. In the model, parallel spins lie 176 meV per spin above this order, with the structure held.", "In the model this order is stable against every small turn, so no spiral, canting or other order lies lower.", "The remaining notes are on the crystal's structure and ground state.", "The ground state's band edges weren't searched for again with spin–orbit coupling, so its gap with that may be too wide.", "Without a U, the gap in r²SCAN of a compound with moments on an open d shell can be several times too narrow."]}, "run_times": {"this_property": ["r²SCAN single point (40 atoms, 54 k-points, spin-polarised, light settings): 12 s on 16 vCPUs (AMD EPYC).", "r²SCAN single point with exchange couplings (40 atoms, 5×5×5 k-mesh, spin-polarised): 23 min on 16 vCPUs (AMD EPYC).", "UppASD, classical Heisenberg Monte Carlo temperature scan with the model's ground state and spin waves (8 spins and 1,000 couplings per cell, supercells of some thousands of spins): 28 s on 16 vCPUs (AMD EPYC).", "Together these used 6.3 vCPU-hours."]}}